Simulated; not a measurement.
{"step": "Ti(CH3CH(CH3)O)(CH3C(CH3)O)* → Ti(CH3CH(CH3)O)* + CH3C(CH3)O*", "face": "Ti₅Si₃(0001)", "about": "Part of a network of reactions for the thermal atomic layer deposition of Ti5Si3 on itself. The slab was cut from the crystal at rev-vdW-DF2's lattice (a = 7.444, c = 5.105 Å), and is 7.7 Å thick, with its lowest 53% of atoms held and Si and Ti outermost. In rev-vdW-DF2 it had the lowest surface energy of 13 endings of 3 low-index faces that aren't polar, each in its smallest cell, at chemical potentials midway between those of the film's equilibria with its two neighbouring solids. It's a magnet in rev-vdW-DF2, with up to 0.3 μB on an atom, and the learned potentials that proposed its structures take no spin. In rev-vdW-DF2's tests of this slab with Cl, CO and an adatom, a finer k-mesh than the energies' moved an energy of adsorption by up to 0.005 eV (0.2%), and more held layers by 0.08 eV (3.8%), where the percentages are of those energies' mean size. The moments lie in the slab's held underside, and the calculated crystal has none. They vary by a few μB a cell with the method and the k-mesh, at little cost in energy. r²SCAN+rVV10 would make the clean slab a stronger magnet, and 10 meV an atom lower than without spin, but that state isn't used.", "method": "Plane-wave PAW DFT in our DFT code. rev-vdW-DF2 made the structures and vibrations, from starts that learned potentials proposed, and r²SCAN+rVV10, optB88-vdW and RPBE are single points on those structures. optB88-vdW is close kin to rev-vdW-DF2, so their agreement shows little, and RPBE has no dispersion, so it binds large fragments too weakly. A star marks what is adsorbed. Each fragment is alone in its cell on a clean face, where a film that grows is crowded and rough. Energies are electronic, with no zero-point energy unless they say so. The slab is Ti54Si36, with its lowest 48 atoms held, in a cell of 1.44 nm² by 25 Å, with a dipole correction. Its k-mesh is 2×2 shifted for structures and 3×3 shifted for energies, which are extrapolated from a Gaussian smearing of 0.2 eV. Each energy had a search for lower electronic states. rev-vdW-DF2's also tested for a magnet, and the other methods have spin only where it found one. Wavenumbers are with the slab held still, so by the reduced mass the stretch of a bond to one of its atoms is too low, by up to about half where that atom is much the lighter. Reactants and products are each at their lowest found, and apart, from runs that aren't among those timed here. Atoms count as bonded within 1.22 times the sum of their covalent radii plus 0.1 Å, and hollows of different stacking aren't told apart.", "search": "The learned potential PET-MAD began 18 scans and 40 guesses with the bonds half made, and refined the lowest, which it also tried at 24 other places. Another learned potential climbed from 32 copies of the lowest tops. DFT tried 4 of the lowest paths, and a lower one may exist. Moves between sites and conformers are taken to be faster than the step. One calculator jumped between all these structures, which is the likely cause of any warning on its trajectory's energy.", "known_errors": ["Against 15 barriers of small molecules on Ru, Rh, Ir and NiAl, derived from measurements (three are those of functionals that match molecular beams, one of them RPBE), the mean absolute error was 0.41 eV (46% of the mean size) in rev-vdW-DF2, 0.50 (55%) in r²SCAN+rVV10, 0.35 (39%) in optB88-vdW and 0.16 (18%) in RPBE. On average rev-vdW-DF2 put the 7 from the gas 0.56 eV (77%) too low, the 5 splittings on the surface 0.29 eV (31%) too low and the 3 recombinations 0.28 eV (22%) too high. In rev-vdW-DF2, 29 differences between them of over 0.2 eV (0.87 on average) were 58% off, and 86% had the right sign. So rev-vdW-DF2 missed our pass mark (0.2 eV and 25%, with differences under 50% off and 85% right in sign). RPBE met it. Trends between faces are barely tested. No measured case had a halogen, a precursor or a large ligand, or was on Mo or a silicide.", "In all 26 whole reactions that were checked against tabulated enthalpies (of metal halides, carbonyls and RuO₄), all four methods put the way from the gaseous precursor to the film too far uphill, by a mean 1.6 to 1.9 eV a molecule (47% to 57% of the mean size). Their spread doesn't show this error, and how it's shared among the steps is unknown.", "A random 162 steps were searched again on PET-MAD alone, about three times as hard and from another seed. In rev-vdW-DF2 its top was over 0.1 eV lower (about 14% of a typical barrier) in 24, and that much higher in 11. Only 10 of the lower ones were converged saddles that lead to the products, and those were at most 0.5 eV lower.", "As a test of the program alone, VASP made r²SCAN+rVV10 single points on the same structures for 1099 steps of smaller fragments without spin. Its barriers differed from our DFT code's by a mean 0.004 eV (0.6% of their mean size), and by at most 0.03."], "outcome": "The top is a saddle that was converged on DFT's forces, with a negative curvature along its mode. DFT relaxations from its two sides gave the structures before and after it. Those could stop at 0.05 eV/Å, so either may be a shelf and no true minimum.", "top_above_the_reactants_eV": {"r²SCAN+rVV10": 0.54, "optB88-vdW": 0.52, "RPBE": 0.52}, "reaction_energy_eV": {"rev-vdW-DF2": 0.14, "r²SCAN+rVV10": 0.21, "optB88-vdW": 0.12, "RPBE": -0.05, "range": "0.26 eV, 200% of their mean size (0.09 eV without RPBE)", "signs": "differ, but only by RPBE's"}, "rates": {"about": "By transition-state theory, at kT/h over the highest in free energy of the top and the two sides, with no tunnelling, diffusion or count of equivalent paths. Where two fragments meet, a constant is per site, and is to be multiplied by both coverages. The adsorbate's atoms vibrate harmonically on a rigid slab, with imaginary modes and those under 50 cm⁻¹ raised to that, which understates the entropy of what is loosely bound.", "°C": [200, 300, 400], "forward": {"rev-vdW-DF2_zero_point_change_to_the_top_eV": -0.01, "rev-vdW-DF2_prefactor_over_the_top_at_300_°C_per_s": "2.9e+12", "log10_rate_constant_per_s": {"rev-vdW-DF2": [7.3, 8.2, 8.8], "r²SCAN+rVV10": [6.8, 7.8, 8.5], "optB88-vdW": [7.0, 8.0, 8.6], "RPBE": [7.0, 8.0, 8.6], "range": [0.5, 0.4, 0.3], "range_without_RPBE": [0.5, 0.4, 0.3]}}, "backward": {"rev-vdW-DF2_zero_point_change_to_the_top_eV": -0.03, "rev-vdW-DF2_prefactor_over_the_top_at_300_°C_per_s": "1.4e+12", "log10_rate_constant_per_s": {"rev-vdW-DF2": [8.7, 9.3, 9.7], "r²SCAN+rVV10": [9.0, 9.5, 9.9], "optB88-vdW": [8.2, 8.9, 9.3], "RPBE": [6.4, 7.4, 8.1], "range": [2.6, 2.1, 1.8], "range_without_RPBE": [0.8, 0.6, 0.6]}}}, "in_rev-vdW-DF2": {"apart": {"Ti(CH3CH(CH3)O)(CH3C(CH3)O)*": "Ti to 3 Si and 3 Ti; O to 1 Ti (×2); C to 2 Ti; C to 1 Ti; H to 1 Ti", "Ti(CH3CH(CH3)O)*": "Ti to 3 Si and 4 Ti; O to 1 Ti", "CH3C(CH3)O*": "C to 1 Ti; O to 3 Ti"}, "along_the_path": {"before": {"eV_against_the_top_on_the_structures_mesh": -0.38, "parting_Ti1–O22_Å": 2.03, "bonded": "Ti to 3 Si and 3 Ti; O to 1 Ti (×2); C to 2 Ti; C to 1 Ti; H to 1 Ti"}, "top": {"eV_against_the_top_on_the_structures_mesh": 0.0, "parting_Ti1–O22_Å": 2.85, "bonded": "Ti to 3 Si and 4 Ti; O to 1 Ti (×2); C to 1 Ti (×2); H to 1 Ti (×2); C to 3 Ti"}, "after": {"eV_against_the_top_on_the_structures_mesh": -0.02, "parting_Ti1–O22_Å": 3.25, "bonded": "Ti to 3 Si and 4 Ti; O to 1 Ti (×2); C to 1 Ti (×2); H to 1 Ti (×2); C to 3 Ti"}}, "at_the_top": {"bonds_to_the_slab_Å": {"Ti1–Ti(s)": [2.54, 2.94, 3.1, 3.33], "Ti1–Si(s)": [2.59, 2.72, 2.73], "O12–Ti(s)": [2.03], "C13–Ti(s)": [2.58], "H14–Ti(s)": [2.1], "C17–Ti(s)": [2.33, 2.53, 2.61], "C18–Ti(s)": [2.48], "H20–Ti(s)": [2.06], "O22–Ti(s)": [1.89]}, "own_bonds_Å": {"C2–C6": 1.53, "C6–C8": 1.52, "Ti1–O12": 2.03, "C6–O12": 1.44, "C13–C17": 1.54, "C17–C18": 1.53, "C17–O22": 1.44}, "bader_charge_e": -0.61, "bader_charges_e": {"Ti1": 1.17, "C2": -0.04, "C6": 0.5, "C8": 0.01, "O12": -1.16, "C13": -0.04, "C17": 0.02, "C18": -0.07, "O22": -1.06}, "work_function_eV": {"clean": 4.54, "with_it": 3.44}, "d_band_centre_of_the_bonded_atoms_when_clean_eV": 0.99, "moment_of_the_cell_μB": {"clean": 2.07, "with_it": 1.51}, "largest_move_of_a_slab_atom_Å": 0.32, "wavenumbers_cm-1": "22 52 59 74 120 133 137 147 154 183 199 226 232 248 280 318 323 340 382 387 439 445 460 491 585 732 809 852 891 895 906 915 971 1033 1074 1089 1095 1107 1139 1295 1313 1319 1338 1344 1353 1356 1383 1422 1426 1446 1458 1515 1523 2648 2656 2857 2894 2920 2926 2928 2933 2992 3003 3007 3020 3043", "structure_Å": "Ti1 0.00 0.00 1.25; C2 0.65 -0.59 3.87; H3 0.95 -0.59 4.92; H4 1.41 0.01 3.33; H5 -0.34 -0.08 3.83; C6 0.56 -2.01 3.30; H7 -0.20 -2.58 3.87; C8 1.90 -2.73 3.37; H9 2.21 -2.86 4.41; H10 2.67 -2.15 2.84; H11 1.82 -3.72 2.90; O12 0.07 -1.90 1.96; C13 3.18 4.04 2.38; H14 3.69 4.95 1.94; H15 3.92 3.24 2.47; H16 2.94 4.42 3.40; C17 1.91 3.55 1.67; C18 0.69 4.23 2.29; H19 0.90 5.27 2.57; H20 -0.28 4.19 1.72; H21 0.41 3.67 3.20; O22 1.82 2.12 1.84; Ti(s) -0.14 -0.02 -1.28; Ti(s) 2.02 1.96 -0.04; Ti(s) 0.35 -2.68 0.10; Ti(s) -2.85 0.97 -0.18; Si(s) 2.06 -0.75 -0.13; Si(s) -1.99 -1.37 -0.03; Si(s) -0.59 2.24 -0.18; Ti(s) 3.51 4.59 -0.12; Ti(s) 0.50 4.60 -0.15"}}, "doubts": ["Some of these results are doubtful; see the notes after them."], "notes_on_the_results": {"doubts": ["Ti(CH3CH(CH3)O)(CH3C(CH3)O)* has no spin in r²SCAN+rVV10, which would make the slab a stronger magnet. Its energy includes rev-vdW-DF2's change with spin less the clean slab's, of -0.03 eV.", "Ti(CH3CH(CH3)O)(CH3C(CH3)O)* had the program's warning on its electronic state: unconfirmed state.", "Ti(CH3CH(CH3)O)* has no spin in r²SCAN+rVV10, which would make the slab a stronger magnet. Its energy includes rev-vdW-DF2's change with spin less the clean slab's, of -0.05 eV.", "Ti(CH3CH(CH3)O)* had the program's warning on its electronic state: unconfirmed state.", "CH3C(CH3)O* has no spin in r²SCAN+rVV10, which would make the slab a stronger magnet. Its energy includes rev-vdW-DF2's change with spin less the clean slab's, of -0.03 eV.", "CH3C(CH3)O* had the program's warning on its electronic state: unconfirmed state.", "On a rigid slab the saddle has no imaginary mode, so its lowest one is left out of the rates.", "The top has no spin in r²SCAN+rVV10, which would make the slab a stronger magnet. Its energy includes rev-vdW-DF2's change with spin less the clean slab's, of -0.03 eV.", "The top had the program's warning on its electronic state: changed order, unconfirmed state."]}, "run_times": ["a search for a fragment's poses with the learned potential PET-MAD (112 atoms): 1,699 s on 16 vCPUs (Intel Xeon).", "a search for a step's saddles with the learned potential PET-MAD (112 atoms): 3,200 s on 16 vCPUs (AMD EPYC).", "rev-vdW-DF2 search for a saddle and its ends in our DFT code, with the learned potential PET-MAD choosing the steps, 2 runs (112 atoms): 2,151 to 3,127 s each on 16 vCPUs (AMD EPYC, Intel Xeon).", "rev-vdW-DF2 relaxation of a slab in our DFT code (90 atoms): 360 s on 16 vCPUs (AMD EPYC).", "rev-vdW-DF2 single point on a slab in our DFT code, with a search for lower electronic states, 4 runs (90 to 112 atoms): 38 to 9,352 s each on 16 vCPUs (AMD EPYC, Intel Xeon).", "r²SCAN+rVV10 single point on a slab in our DFT code, with a search for lower electronic states, 2 runs (90 to 112 atoms): 259 to 334 s each on 16 vCPUs (AMD EPYC, Intel Xeon).", "optB88-vdW single point on a slab in our DFT code, with a search for lower electronic states (90 atoms): 889 s on 16 vCPUs (AMD EPYC).", "RPBE single point on a slab in our DFT code, with a search for lower electronic states (90 atoms): 1,175 s on 16 vCPUs (AMD EPYC).", "searches for saddles and their ends with a learned potential, and not DFT (112 atoms): 36 s on one shared H100.", "rev-vdW-DF2 single point on a slab in our DFT code, with a search for lower electronic states (112 atoms): 3,502 s on 32 vCPUs (Intel Xeon).", "optB88-vdW single point on a slab in our DFT code, with a search for lower electronic states (112 atoms): 512 s on 32 vCPUs (AMD EPYC).", "RPBE single point on a slab in our DFT code, with a search for lower electronic states (112 atoms): 846 s on 32 vCPUs (AMD EPYC).", "rev-vdW-DF2 force constants of an adsorbate by finite differences in our DFT code, 4 runs (112 atoms): 1,402 to 2,186 s each on 16 vCPUs (AMD EPYC)."]}